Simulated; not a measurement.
{"formula": "Sc3Pd12Sb", "space_group": "P4/mmm", "property": "orbital make-up of the electronic states", "method": {"name": "r²SCAN, with Löwdin's projections of the states", "program": "our DFT code", "known_error": "In our tests on 61 crystals, our DFT code and VASP agreed within 0.05 eV on a centre and 1 point on a share nine times in ten, but another choice of orbitals often changes a share by 10 to 60% of itself, and typically moves a centre by 0.1 eV, or by 0.3 for an early metal's d and 0.7 for a metal's p."}, "notes": ["Our DFT code projects the states on free atoms' orbitals, made orthogonal by Löwdin's method, and our own script averages over energy, so counts and shares are approximate.", "A shell's centre is the mean energy of the middle 80% of its filled states, over all its element's atoms, and its marks are the means around their 10% and 90% points. Its count includes its share of the bonds, so a formally empty shell has one too.", "Energies are from the Fermi level, and states are counted down to −12 eV, or −17 for Sc 3d, Sb 5s and Sb 5p. A shell may have gaps between its marks, so its centre is a mean and needn't be a level. Weight in a distant band can pull a mark far out, and the centre too.", "Densities of states are of both spins, and are converged to about 5%, except beside narrow peaks and in dips. Those at the Fermi level are averaged over about 0.1 eV, so beside a steep edge they take in its tail.", "The rest of the states lies in shells that aren't named, such as most elements' outer s, or in no orbital, as between the atoms. Most metals' empty p shells aren't projected on, so their neighbours' counts and shares take in part of that weight.", "The d shell of Sc is wide enough to take in part of the neighbours' states, so its weight in the filled states and at the Fermi level can be too high.", "These states are calculated without spin–orbit coupling, which would split Sb 5p."], "structure": {"cell": {"a": 3.989, "c": 15.896}, "sites": [["Sc", "1a", 0, 0, 0], ["Sc", "2g", 0, 0, 0.2459], ["Pd", "1c", 0.5, 0.5, 0], ["Pd", "1d", 0.5, 0.5, 0.5], ["Pd", "2h", 0.5, 0.5, 0.2509], ["Pd", "4i", 0, 0.5, 0.1247], ["Pd", "4i", 0, 0.5, 0.3744], ["Sb", "1b", 0, 0, 0.5]], "relaxed_in": "r²SCAN", "starting_structure": "a calculated one from the Alexandria database"}, "values": {"filled_shells": {"Sc 3d": {"electrons_per_atom": 1.7, "centre_eV": -2.59, "lower_mark_eV": -4.5, "upper_mark_eV": -0.5}, "Pd 4d": {"electrons_per_atom": 9.3, "centre_eV": -2.78, "lower_mark_eV": -4.5, "upper_mark_eV": -1.0}, "Sb 5s": {"electrons_per_atom": 1.6, "centre_eV": -9.87, "lower_mark_eV": -11.6, "upper_mark_eV": -1.5}, "Sb 5p": {"electrons_per_atom": 3.0, "centre_eV": -4.96, "lower_mark_eV": -6.5, "upper_mark_eV": -1.3}}, "states_at_the_fermi_level_per_eV_per_atom": 0.36, "mean_states_per_eV_per_atom_in_ranges_from_the_fermi_level": {"−1.5 to 0 eV": 0.98, "−0.3 to 0 eV": 0.65, "0 to 0.3 eV": 0.25, "0 to 1.5 eV": 0.26}, "shares_at_the_fermi_level_percent": {"Pd 4d": 55, "Sc 3d": 14, "Sb 5p": 6, "the rest": 25}, "states_at_the_fermi_level_per_eV_per_atom_of_its_element": {"Sc 3d": 0.27, "Pd 4d": 0.27, "Sb 5s": 0.017, "Sb 5p": 0.32}}, "ground_state": {"method": "r²SCAN", "program": "our DFT code", "energy_above_hull_meV_per_atom": 3, "magnetic_order": "none"}, "notes_on_the_results": {"notes": ["Within 1.5 eV of the Fermi level the density of states, per eV and atom and averaged over about 0.1 eV, is highest (1.80) at the lower end of that range. Within 1.5 eV of the Fermi level it is lowest (0.14) at the upper end of that range."]}, "run_times": {"this_property": ["Our DFT code, r²SCAN single point with density of states (16 atoms, 243 k-points, 1,445-point k-mesh for the density of states): 38 s on 16 vCPUs (Intel Xeon)."]}}